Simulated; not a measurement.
{"title": "BH₃(g) → BH₂* + H*, at neighbouring atoms of two dimers in one row (bare Ge and bare Ge) on Si(001)-2×1", "sort": "dissociative adsorption", "process": "epitaxy on Si from the vapour, or its doping, pretreatment or contamination", "equation": "BH₃(g) → BH₂* + H*", "surface": "Si(001)-2×1: rows of dimers, eight to a cell. It is clean. The site is neighbouring atoms of two dimers in one row (Ge and Ge), which are bare. In the equation, * marks a group on the surface.", "molecules": ["borane"], "series": [{"series": "dissociative adsorption, as the site's atoms change (reaction: BH₃(g) → BH₂* + H*; crystal: Si; face: (001)-2×1; cover of the other sites: none; site: neighbouring atoms of two dimers in one row)", "what_changes": "the site's atoms", "here": "at neighbouring atoms of two dimers in one row (bare Ge and bare Ge)"}, {"series": "dissociative adsorption, as the reaction changes (crystal: Si; face: (001)-2×1; cover of the other sites: none; at neighbouring atoms of two dimers in one row (bare Ge and bare Ge))", "what_changes": "the reaction", "here": "BH₃(g) → BH₂* + H*"}, {"series": "dissociative adsorption, as the site changes (reaction: BH₃(g) → BH₂* + H*; crystal: Si; face: (001)-2×1; cover of the other sites: none; site's atoms: Ge and Ge)", "what_changes": "the site", "here": "at neighbouring atoms of two dimers in one row (bare Ge and bare Ge)"}], "method": {"slab": "The slab has 7 atomic layers, and was built at the bulk's r²SCAN+rVV10 lattice constants. Its lowest two layers are held, as is the underside's ending of H. The top's reconstruction and cover were chosen, and weren't tested against others. For this record DFT relaxed all but the 64 held atoms of the slab's 144 (Ge₂Si₁₁₀H₃₂), in a periodic cell of 15.37 by 15.37 Å at 90° (2.36 nm²) that is 25 Å high.", "dft": "Plane-wave PAW DFT in our DFT code, with a cutoff of 510 eV (around which the plane waves fade out), the single k-point (0.25, 0.25), Gaussian smearing of 0.02 eV and a dipole correction. Each gas is one molecule in a box, at the same cutoff. Structures were converged on r²SCAN+rVV10's own forces, to 0.03 eV/Å unless a doubt says otherwise, by our optimiser, in which a learned potential only chooses the next point. Each energy is then a single point with a search for lower electronic states, magnetic ones included. The values in HSE06-D3(BJ), rev-vdW-DF2 and RPBE are such single points on r²SCAN+rVV10's structures, and not those methods' own minima or saddles. RPBE has no dispersion term, so can put a state that dispersion binds, as it does a large adsorbed molecule, far too high.", "search": "Paths were searched with the potential PET-MAD (PET-MAD-S 1.6, learned from r²SCAN without spin), with D3(BJ) added. From 2 choices of reacting atoms it relaxed 100 poses with the bonds half made, tried to climb from 6 of them to saddles, and drove the bonds from 10 other starts, and found 7 paths, repeats included. 2 of the lowest paths were then tried in DFT. The record gives one that runs downhill from the gas if there is one, and otherwise the lowest, preferring those without side reactions. Each saddle has a negative curvature in DFT, and was followed down on both sides. A lower path, or another reaction altogether, may exist. Any barrier between the gas and the path's start wasn't searched for in DFT.", "zero_point_terms": "They are harmonic, from the vibrations of 11 atoms at and around the reacting bonds, with all the others held. Each is for r²SCAN+rVV10's own states, and needn't suit a method whose value is between others.", "warnings": "The optimiser's points go through the program's interface for dynamics, which can warn of a trajectory's energy whenever the search jumps to an unrelated structure. A real change of electronic state at a given structure shows against its single point, and is then listed as a doubt."}, "known_errors": ["This sort of step missed our check against measurements. Against 3 measured activation energies of hydrides' and HCl's sticking on Si(001) and Ge(001), with zero-point terms added and the lowest of our mechanisms for each, r²SCAN+rVV10 was off by 0.33 eV on average (98% of their mean size), and too low in each. On the same structures the error was 0.26 eV (77%) in HSE06-D3(BJ), 0.21 eV (62%) in rev-vdW-DF2, 0.19 eV (57%) in RPBE. An apparent activation energy of sticking is only a rough measure of the saddle's energy from the gas.", "In 94 random steps of this kind, a second search with two to four times the tries found a path more than 0.1 eV lower, or one with no barrier, in 6, where barriers averaged 1.0 eV. Six slower ones hadn't ended, and neither search can find a mechanism that wasn't among its routes.", "On our structures, mostly of non-metals, VASP's single points repeated 133 of r²SCAN+rVV10's barriers to 0.008 eV on average (1% of their mean size), and 159 reaction energies to 0.012 eV (1%). A finer k-mesh moved such values by under 0.01 eV on average (under 1%), and by 0.17 eV at most.", "Energies are electronic ones, extrapolated to no smearing, with no zero-point, thermal or entropy terms and no spin–orbit coupling. They hold for this slab and coverage, and the slab's size wasn't varied for this case."], "doubts": ["Some of these results are doubtful; see the notes after them."], "reacting_bonds": {"site_and_mechanism": "BH₂ goes to a surface Ge atom and H to the other", "bonds_to_form": ["B145–Ge15", "H146–Ge11"], "bonds_to_break": ["B145–H146"]}, "outcome": "One saddle was found on the path.", "values": [{"quantity": "barrier", "definition": "The energy of the saddle less that of the adsorbed complex. The path itself starts 0.89 eV above the latter, and no barrier between those two was calculated.", "eV": {"r²SCAN+rVV10": 1.05, "HSE06-D3(BJ)": 1.06, "rev-vdW-DF2": 1.01, "RPBE": 1.06}, "agreement": "The slab's 3 methods with dispersion span 0.05 eV, or 5% of r²SCAN+rVV10's value.", "zero_point_term_to_add_eV": {"r²SCAN+rVV10": -0.07}}, {"quantity": "saddle's energy from the gas", "definition": "The energy of the saddle less that of the reactants apart. It's negative where the saddle lies below the gas's level.", "eV": {"r²SCAN+rVV10": -0.82, "HSE06-D3(BJ)": -0.78, "rev-vdW-DF2": -0.62, "RPBE": -0.25}, "agreement": "The slab's 3 methods with dispersion agree on the sign, and span 0.20 eV, or 24% of r²SCAN+rVV10's value. RPBE, without dispersion, has the same sign as r²SCAN+rVV10.", "zero_point_term_to_add_eV": {"r²SCAN+rVV10": 0.02}}, {"quantity": "reverse barrier", "definition": "The energy of the saddle less that of the path's end.", "eV": {"r²SCAN+rVV10": 0.32, "HSE06-D3(BJ)": 0.29, "rev-vdW-DF2": 0.25, "RPBE": 0.27}, "agreement": "The slab's 3 methods with dispersion span 0.07 eV, or 22% of r²SCAN+rVV10's value.", "zero_point_term_to_add_eV": {"r²SCAN+rVV10": -0.04}}, {"quantity": "adsorption energy", "definition": "The energy of the adsorbed complex less that of the reactants apart. It's negative where the gas binds, before it reacts. Only places near the reacting sites were searched.", "eV": {"r²SCAN+rVV10": -1.87, "HSE06-D3(BJ)": -1.84, "rev-vdW-DF2": -1.63, "RPBE": -1.31}, "agreement": "The slab's 3 methods with dispersion agree on the sign, and span 0.24 eV, or 13% of r²SCAN+rVV10's value. RPBE, without dispersion, has the same sign as r²SCAN+rVV10.", "zero_point_term_to_add_eV": {"r²SCAN+rVV10": 0.08}}, {"quantity": "reaction energy", "definition": "The energy of the path's end less that of the reactants apart. It's negative where the step releases energy. The product is the minimum in which this path ends, and may not be the lowest.", "eV": {"r²SCAN+rVV10": -1.14, "HSE06-D3(BJ)": -1.07, "rev-vdW-DF2": -0.87, "RPBE": -0.52}, "agreement": "The slab's 3 methods with dispersion agree on the sign, and span 0.27 eV, or 24% of r²SCAN+rVV10's value. RPBE, without dispersion, has the same sign as r²SCAN+rVV10.", "zero_point_term_to_add_eV": {"r²SCAN+rVV10": 0.06}}, {"quantity": "reaction energy to the lowest product found", "definition": "The same equation's energy, to the lowest product of a separate search over sites and conformers, which a learned potential proposed and DFT relaxed. No path to that product was calculated. This case's series take this value. Its route or site, before it relaxed: BH₂ goes to a surface Ge atom and H to the other. In it Ge11 is bonded to B145, Si23, Si27 and Si12; Ge15 is bonded to H146, Si27, Si31 and Si16; B145 is bonded to H147, H148, Si12 and Ge11; H146 is bonded to Ge15. It has unpaired, opposed spins, unlike the path's end.", "eV": {"r²SCAN+rVV10": -2.1, "HSE06-D3(BJ)": -1.94, "rev-vdW-DF2": -1.68, "RPBE": -1.31}, "agreement": "The slab's 3 methods with dispersion agree on the sign, and span 0.42 eV, or 20% of r²SCAN+rVV10's value. RPBE, without dispersion, has the same sign as r²SCAN+rVV10."}], "rate_constants": {"about": "log₁₀ of rates in s⁻¹ over one saddle at one site, by harmonic transition-state theory. Each takes its method's energies, and r²SCAN+rVV10's quantum vibrations of the atoms that the zero-point terms cover, with those under 50 cm⁻¹ raised to that. The spread is that of the methods with dispersion. It isn't the whole error, since tunnelling, other paths, anharmonic motion and the other atoms' entropy are left out. None is given where a barrier is too low for the theory, or from a molecule that the method binds by under 3kT. They haven't been checked against measurements, and aren't rates of growth or etching.", "tables": [{"of": "From the gas over the saddle. It's for a free site and an ideal gas at 1 Torr, and holds while adsorbed molecules mostly desorb again. None is given where they would mostly fill the site.", "rates": [{"celsius": 1000, "log10_per_second": {"r²SCAN+rVV10": null, "HSE06-D3(BJ)": null, "rev-vdW-DF2": 4.8, "RPBE": 3.4}}]}, {"of": "From the adsorbed complex over the saddle. The molecule can desorb instead, so this doesn't rank gases by how readily they react.", "rates": [{"celsius": 400, "log10_per_second": {"r²SCAN+rVV10": 5.6, "HSE06-D3(BJ)": 5.6, "rev-vdW-DF2": 5.9, "RPBE": 5.6}, "spread_in_decades": 0.3}, {"celsius": 600, "log10_per_second": {"r²SCAN+rVV10": 7.4, "HSE06-D3(BJ)": 7.3, "rev-vdW-DF2": 7.6, "RPBE": 7.4}, "spread_in_decades": 0.3}, {"celsius": 800, "log10_per_second": {"r²SCAN+rVV10": 8.5, "HSE06-D3(BJ)": 8.5, "rev-vdW-DF2": 8.7, "RPBE": 8.5}, "spread_in_decades": 0.2}, {"celsius": 1000, "log10_per_second": {"r²SCAN+rVV10": 9.3, "HSE06-D3(BJ)": 9.2, "rev-vdW-DF2": 9.4, "RPBE": 9.2}, "spread_in_decades": 0.2}]}, {"of": "Backwards from the path's end over the saddle.", "rates": [{"celsius": 400, "log10_per_second": {"r²SCAN+rVV10": 10.2, "HSE06-D3(BJ)": 10.4, "rev-vdW-DF2": 10.7, "RPBE": 10.5}, "spread_in_decades": 0.5}, {"celsius": 600, "log10_per_second": {"r²SCAN+rVV10": 10.7, "HSE06-D3(BJ)": 10.8, "rev-vdW-DF2": 11.1, "RPBE": 11.0}, "spread_in_decades": 0.4}, {"celsius": 800, "log10_per_second": {"r²SCAN+rVV10": 11.0, "HSE06-D3(BJ)": 11.1, "rev-vdW-DF2": 11.3, "RPBE": 11.2}, "spread_in_decades": 0.3}, {"celsius": 1000, "log10_per_second": {"r²SCAN+rVV10": 11.2, "HSE06-D3(BJ)": 11.3, "rev-vdW-DF2": 11.5, "RPBE": 11.4}, "spread_in_decades": 0.3}]}]}, "notes": ["HSE06-D3(BJ)'s values are less sure, since the program warned of the surface before the step, the saddle, the path's end and the adsorbed complex (dispersion reference change)."], "states": {"about": "All of these are r²SCAN+rVV10's, unless a key names another method. An atom's number is its place in the cell, and a bonded neighbour is any atom within about 1.3 times the sum of the covalent radii, which at a saddle can be a mere contact. Energies count from the surface before the step, with any arriving gas far away. An imaginary wavenumber is from DFT's curvature along a direction that the optimiser's model gave, so its size is a lower limit. Stiff vibrations are the harmonic ones above 1300 cm⁻¹, of the atoms around the reacting bonds alone. Bader's charges are left out where their basins were doubtful, and on a slab with covalent bonds between like atoms, where their signs can mislead. Löwdin's are on another scale, and are too positive by the electrons that their orbitals miss, as their mean shows. A slab's gap and edges are those of the whole thin slab at its k-points, surface states and underside included, so they aren't the material's own. Those points omit Γ, so they can overstate even the slab's gap, and serve only to compare states. Where a molecule has no bound empty level, its LUMO is a state of its box. The dipole is the whole cell's, and is positive where its positive end is on top.", "in_order": [{"state": "the surface before the step", "is": "a minimum", "bonded_neighbours_Å": {"Ge11": "Si27 2.38, Si23 2.38, Si12 2.41", "Ge15": "Si16 2.45, Si27 2.46, Si31 2.46"}, "loewdin_charges_e": {"Ge11": 0.17, "Ge15": -0.16, "mean of all atoms": 0.04}, "gap_eV": {"r²SCAN+rVV10": 0.61, "HSE06-D3(BJ)": 0.99}, "band_edges_from_the_vacuum_eV": {"r²SCAN+rVV10": {"highest_filled": -5.33, "lowest_empty": -4.73}, "HSE06-D3(BJ)": {"highest_filled": -5.49, "lowest_empty": -4.51}}, "dipole_e_Å": -0.3}, {"state": "the arriving gas", "is": "a molecule of BH₃", "lengths_Å": {"B145–H146": 1.19}, "stiff_vibrations_per_cm": [2560, 2691, 2692], "bonded_neighbours_Å": {"B145": "H147 1.19, H148 1.19, H146 1.19", "H146": "B145 1.19"}, "loewdin_charges_e": {"B145": 0.02, "H146": 0.06, "mean of all atoms": 0.05}, "homo_lumo_gap_eV": {"r²SCAN+rVV10": 6.27, "HSE06-D3(BJ)": 7.17}}, {"state": "the adsorbed complex", "is": "a minimum off the path, the lowest that was found with the gas whole, which may lie at another site", "energy_eV": -1.87, "lengths_Å": {"B145–H146": 1.2, "B145–Si12": 2.04, "H147–Ge11": 1.69}, "stiff_vibrations_per_cm": [1312, 1568, 2523, 2625], "bonded_neighbours_Å": {"Ge11": "H147 1.69, B145 2.38, Si27 2.39, Si23 2.39, Si12 2.42", "Si12": "B145 2.04, Si24 2.34, Si28 2.34, Ge11 2.42", "B145": "H148 1.20, H146 1.20, H147 1.41, Si12 2.04, Ge11 2.38", "H146": "B145 1.20", "H147": "B145 1.41, Ge11 1.69"}, "loewdin_charges_e": {"Ge11": 0.19, "Si12": 0.17, "B145": -0.47, "H146": 0.08, "H147": 0.1, "mean of all atoms": 0.04}, "gap_eV": {"r²SCAN+rVV10": 0.64, "HSE06-D3(BJ)": 1.02}, "dipole_e_Å": -0.38, "other_bonds_since_the_reactants": "Ge11–B145, Ge11–H147 and Si12–B145 formed"}, {"state": "the path's start", "is": "a minimum", "energy_eV": -0.98, "lengths_Å": {"B145–Ge15": 2.15, "H146–Ge11": 1.89, "B145–H146": 1.33}}, {"state": "the saddle", "is": "a saddle", "energy_eV": -0.82, "lengths_Å": {"B145–Ge15": 2.09, "H146–Ge11": 1.62, "B145–H146": 1.88}, "angles_deg": {"H146–B145–Ge15": 107, "B145–H146–Ge11": 127}, "imaginary_wavenumber_per_cm": 427, "stiff_vibrations_per_cm": [1671, 2573, 2692], "bonded_neighbours_Å": {"Ge11": "H146 1.62, Si27 2.38, Si23 2.44, Si12 2.49", "Ge15": "B145 2.09, Si27 2.39, Si16 2.42, Si31 2.42", "B145": "H148 1.19, H147 1.19, Ge15 2.09", "H146": "Ge11 1.62"}, "loewdin_charges_e": {"Ge11": 0.09, "Ge15": 0.06, "B145": -0.2, "H146": -0.01, "mean of all atoms": 0.04}, "gap_eV": {"r²SCAN+rVV10": 0.55, "HSE06-D3(BJ)": 0.9}, "dipole_e_Å": -0.29}, {"state": "the path's end", "is": "a minimum", "energy_eV": -1.14, "lengths_Å": {"B145–Ge15": 2.0, "H146–Ge11": 1.54, "B145–H146": 3.35}, "stiff_vibrations_per_cm": [2056, 2582, 2696], "bonded_neighbours_Å": {"Ge11": "H146 1.54, Si23 2.40, Si27 2.40, Si12 2.50", "Ge15": "B145 2.00, Si31 2.38, Si16 2.41, Si27 2.45", "B145": "H148 1.19, H147 1.19, Ge15 2.00", "H146": "Ge11 1.54"}, "loewdin_charges_e": {"Ge11": 0.03, "Ge15": 0.07, "B145": -0.13, "H146": -0.02, "mean of all atoms": 0.04}, "gap_eV": {"r²SCAN+rVV10": 0.52, "HSE06-D3(BJ)": 0.84}, "dipole_e_Å": -0.25}]}, "structures": {"about": "Positions in Å of the reacting groups and the atoms that hold them, with the vacuum along +z. The slab is periodic in its plane, so two bonded atoms may be printed a cell apart. The minima and saddles are r²SCAN+rVV10's.", "the path's start": "Ge11 8.58 7.83 14.82; Si12 11.00 7.76 15.34; Ge15 8.32 11.34 15.15; Si16 10.66 11.51 14.54; Si23 7.76 5.71 13.90; Si27 7.83 9.67 13.50; Si31 7.73 13.34 13.88; B145 7.61 10.06 16.73; H146 8.06 8.89 16.29; H147 6.41 10.03 16.61; H148 8.10 10.24 17.81", "the saddle": "Ge11 8.50 7.82 14.96; Si12 10.96 7.75 15.32; Ge15 8.35 11.37 15.07; Si16 10.71 11.50 14.53; Si23 7.78 5.74 13.90; Si27 7.83 9.61 13.54; Si31 7.73 13.37 13.85; B145 7.73 10.28 16.74; H146 7.85 8.46 16.30; H147 6.55 10.17 16.86; H148 8.50 10.08 17.63", "the path's end": "Ge11 8.44 7.65 15.05; Si12 10.92 7.65 15.30; Ge15 8.39 11.59 15.03; Si16 10.76 11.49 14.55; Si23 7.82 5.71 13.80; Si27 7.77 9.58 13.78; Si31 7.75 13.47 13.72; B145 7.51 10.97 16.73; H146 7.77 7.65 16.44; H147 6.35 11.23 16.87; H148 8.10 10.27 17.48"}, "notes_on_the_results": {"doubts": ["The path's start lies 0.89 eV above the adsorbed complex. No path up to it was converged, so a higher saddle may lie there. Or a much easier way may start from that complex.", "The program warned of the lowest product in HSE06-D3(BJ) (dispersion reference change)."]}, "run_times": ["relaxations with the learned potential PET-MAD and D3(BJ) (144 atoms): 35 s on 8 vCPUs (Intel Xeon).", "r²SCAN+rVV10 relaxation in our DFT code, with the learned potential PET-MAD choosing the steps, 9 runs (144 to 150 atoms): 72 to 689 s each on 16 vCPUs (AMD EPYC, Intel Xeon, Intel Xeon Platinum 8488C).", "r²SCAN+rVV10 single point in our DFT code, with a search for lower electronic states, 11 runs (144 to 148 atoms): 112 to 481 s each on 16 vCPUs (AMD EPYC).", "search for the step's paths with the learned potential PET-MAD and D3(BJ) (148 atoms): 3,144 s on 16 vCPUs (AMD EPYC).", "r²SCAN+rVV10 relaxation of a molecule in our DFT code, with the learned potential PET-MAD choosing the steps (4 atoms): 18 s on 8 vCPUs (AMD EPYC).", "r²SCAN+rVV10 single point of a molecule in our DFT code, with a search for lower electronic states (4 atoms): 20 s on 8 vCPUs (AMD EPYC).", "r²SCAN+rVV10 search for saddles and their ends in our DFT code, with the learned potential PET-MAD choosing the steps (148 atoms): 609 s on 16 vCPUs (AMD EPYC).", "rev-vdW-DF2 single point of a molecule in our DFT code, with a search for lower electronic states (4 atoms): 9 s on 8 vCPUs (AMD EPYC).", "RPBE single point of a molecule in our DFT code, with a search for lower electronic states (4 atoms): 6 s on 8 vCPUs (AMD EPYC).", "HSE06-D3(BJ) single point of a molecule in our DFT code, with a search for lower electronic states (4 atoms): 12 s on 8 vCPUs (AMD EPYC).", "rev-vdW-DF2 single point in our DFT code, with a search for lower electronic states, 2 runs (144 to 148 atoms): 73 to 332 s each on 16 vCPUs (AMD EPYC, Intel Xeon).", "RPBE single point in our DFT code, with a search for lower electronic states, 2 runs (144 to 148 atoms): 47 to 93 s each on 16 vCPUs (AMD EPYC).", "HSE06-D3(BJ) single point in our DFT code, with a search for lower electronic states (144 atoms): 20 s on one H200.", "rev-vdW-DF2 single points on 3 structures in our DFT code, with a search for lower electronic states (148 atoms): 197 s on 16 vCPUs (AMD EPYC).", "RPBE single points on 3 structures in our DFT code, with a search for lower electronic states (148 atoms): 180 s on 16 vCPUs (AMD EPYC).", "HSE06-D3(BJ) single points on 3 structures in our DFT code, with a search for lower electronic states (148 atoms): 70 s on one H200.", "r²SCAN+rVV10 force constants by finite differences in our DFT code, 4 runs (144 to 148 atoms): 375 to 670 s each on 16 vCPUs (AMD EPYC).", "r²SCAN+rVV10 force constants by finite differences in our DFT code (4 atoms): 39 s on 8 vCPUs (AMD EPYC).", "search for the lowest product with the learned potential PET-MAD and D3(BJ) (148 atoms): 378 s on 16 vCPUs (AMD EPYC).", "HSE06-D3(BJ) single point in our DFT code, with a search for lower electronic states (148 atoms): 1,031 s on 16 vCPUs (AMD EPYC)."]}